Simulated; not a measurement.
{"formula": "Tl3NdPm2Te6", "space_group": "C2/m", "property": "band gap", "method": {"name": "HSE06, without phonons or spin–orbit coupling, but for the values that name the coupling", "program": "our DFT code", "known_error": "In our tests on six semiconductors with 4f electrons in the core, HSE06's gap was narrower than the measured one, mostly an edge of absorption, by 0.35 eV on average and by up to 0.6."}, "notes": ["Real 4f levels can lie within the gap, and absorb light below it.", "Coordinates of k are in the reciprocal axes of the conventional cell.", "The remaining notes are on the crystal's structure and ground state.", "Nd and Pm are calculated as trivalent, with their 4f electrons held in the core, so those moments and levels are left out. Their PAW files are pslibrary's, regenerated with an added f projector that was set by agreement with VASP.", "The ground state's values with spin–orbit coupling are our DFT code's without it, plus the changes that VASP finds in r²SCAN, since our DFT code can't add it with our PAW files that hold 4f electrons in the core."], "caution": "The crystal's structure or ground state is in some doubt; see the notes after the results.", "structure": {"cell": {"a": 7.811, "b": 13.53, "c": 8.488, "beta": 107.86}, "sites": [["Tl", "2a", 0, 0, 0], ["Tl", "4g", 0, 0.3339, 0], ["Nd", "2d", 0, 0.5, 0.5], ["Pm", "4h", 0, 0.1667, 0.5], ["Te", "4i", 0.239, 0, 0.7221], ["Te", "8j", 0.2417, 0.3325, 0.7226]], "relaxed_in": "r²SCAN+rVV10", "starting_structure": "a calculated one from the Alexandria database"}, "values": {"band_gap_eV": 0.92, "gap_type": "indirect", "valence_top_at": "zone-boundary point k = (0, 0, 0.5)", "conduction_bottom_at": "zone-boundary point k = (0.5, 0.5, −0.5)", "least_direct_gap_eV": 1.8, "least_direct_gap_at": "zone-boundary point k = (0, 0, 0.5)", "band_gap_with_spin_orbit_eV": 0.81, "least_direct_gap_with_spin_orbit_eV": 1.63}, "ground_state": {"method": "r²SCAN+rVV10", "program": "our DFT code", "energy_above_hull_meV_per_atom": 0, "band_gap_eV": 0.7, "band_gap_with_spin_orbit_eV": 0.59, "magnetic_order_without_4f_moments": "none"}, "notes_on_the_results": {"notes": ["The gap with spin–orbit coupling is HSE06's, less the 0.11 eV that the coupling takes from the gap in VASP's r²SCAN on this structure. That is only an estimate, and may be too wide, since VASP's band edges weren't searched for. The least direct gap with it is estimated in the same way. The coupling can't be added in our DFT code, since our PAW files with 4f electrons in the core are only scalar-relativistic.", "The remaining notes are on the crystal's structure and ground state.", "The ground state's band edges weren't searched for again with spin–orbit coupling, so its gap with that may be too wide."]}, "run_times": {"this_property": ["Our DFT code, HSE06 single point with band energies (12 atoms, 36 k-points, bands at 6 k-points): 2.9 min on 32 vCPUs (Intel Xeon)."]}}